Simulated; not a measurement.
{"formula": "Ti4Ta2C3As3", "space_group": "C2/c", "property": "plasma frequency and Fermi velocity", "method": {"name": "r²SCAN", "program": "The DFT code and BoltzTraP2 26.3.1", "known_error": "In our tests on 28 metals, its plasma frequencies missed the measured ones by 13% in the median and were mostly too high, most of all in the magnets Fe and FeSn, at 1.7 and 2.6 times the measured."}, "notes": ["BoltzTraP2 interpolated the bands from 1392 irreducible k-points. The sums over the Fermi surface are at 300 K, without spin–orbit coupling. The plasma frequency is Drude's, unscreened. All electrons are taken to have one mean free path λ, which isn't calculated. Correlations that make electrons heavier are left out."], "structure": {"cell": {"a": 9.772, "b": 5.644, "c": 12.235, "beta": 105.45}, "sites": [["Ti", "8f", 0.1154, 0.0796, 0.0963], ["Ti", "8f", 0.2161, 0.0855, 0.4037], ["Ta", "8f", 0.0531, 0.4151, 0.904], ["C", "4c", 0.25, 0.25, 0], ["C", "8f", 0.0836, 0.2493, 0.5], ["As", "4e", 0, 0.9251, 0.25], ["As", "8f", 0.1708, 0.4125, 0.25]], "relaxed_in": "r²SCAN", "starting_structure": "a calculated one from the Open Quantum Materials Database"}, "values": {"plasma_frequency_eV": 3.02, "rms_fermi_velocity_1e5_m_per_s": 3.74, "resistivity_times_mean_free_path_1e-16_ohm_m2": 20.8, "lowest_plasma_frequency_eV": 2.55, "highest_plasma_frequency_eV": 3.24, "resistivity_times_mean_free_path_along_best_axis_1e-16_ohm_m2": 17.5, "resistivity_times_mean_free_path_along_worst_axis_1e-16_ohm_m2": 32.0}, "ground_state": {"method": "r²SCAN", "program": "dft", "energy_above_hull_meV_per_atom": 7, "magnetic_order": "none"}, "notes_on_the_results": {"notes": ["The plasma frequency is 3.24 eV along b, 3.22 along a and 2.55 normal to the ab plane, with a root mean square of 3.02. On their own k-mesh, these sums have 0.34 states per eV and atom at the Fermi level.", "The resistivity times λ is 17.5 × 10⁻¹⁶ Ω m² along b, 17.8 along a and 32.0 normal to the ab plane, with a harmonic mean of 20.8."]}, "run_times": {"this_property": ["r²SCAN single point with band energies, 8 runs (24 atoms, 144 k-points): from 15 s (bands at 72 k-points) to 77 s (bands at 696 k-points) on 16 vCPUs, summing to 7.3 min.", "BoltzTraP2, band interpolation and Boltzmann transport, 4 runs (24 atoms, 12 bands): from 3 s (72 irreducible k-points) to 12 s (1,392 irreducible k-points) on 4 vCPUs (AMD EPYC), summing to 23 s.", "Together these used 2.0 vCPU-hours."]}}